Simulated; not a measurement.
{"formula": "Li2ZnCl4", "space_group": "Fd-3m", "property": "elastic stiffness", "method": {"name": "r²SCAN, from the stresses under strains of about 1% with the atoms relaxed, at 0 K", "program": "dft", "known_error": "In our tests of r²SCAN on semiconductors and insulators without moments, the bulk modulus was typically 6% from the measured one (167 crystals), and the shear modulus 4%, mostly too high (57)."}, "notes": ["The constants are the independent ones, in Voigt's notation.", "The first three moduli are a polycrystal's, as Hill's means of Reuss's and Voigt's bounds, and they give the sound speeds and the Debye temperature. The hydrostatic bulk modulus is a single crystal's, in the limit of zero pressure. The minimum conductivity is Cahill's estimate of what vibrations alone would carry in the same solid fully disordered, at high temperature, and isn't the crystal's.", "An elastically stable crystal can still have unstable vibrations.", "The remaining notes are on the crystal's structure and ground state.", "The gap of a halide in r²SCAN is typically 25 to 35% too narrow, by our tests."], "values": {"bulk_modulus_GPa": 36.1, "shear_modulus_GPa": 17.6, "young_modulus_GPa": 45.3, "poisson_ratio": 0.29, "elastically_stable": true, "elastic_constants_GPa": {"C11": 51.1, "C12": 28.6, "C44": 23.6}, "density_g_per_cm3": 2.67, "hydrostatic_bulk_modulus_GPa": 36.1, "bulk_modulus_bounds_GPa": [36.1, 36.1], "shear_modulus_bounds_GPa": [16.5, 18.7], "universal_anisotropy_index": 0.67, "bulk_over_shear_modulus": 2.05, "young_moduli_along_x_y_z_GPa": [30.6, 30.6, 30.6], "linear_compressibilities_along_x_y_z_per_TPa": [9.23, 9.23, 9.23], "longitudinal_sound_speed_km_per_s": 4.72, "transverse_sound_speed_km_per_s": 2.56, "mean_sound_speed_km_per_s": 2.86, "debye_temperature_K": 316, "minimum_lattice_thermal_conductivity_W_per_m_K": 0.75}, "structure": {"origin_choice": 2, "cell": {"a": 10.318}, "sites": [["Li", "16c", 0, 0, 0], ["Zn", "8b", 0.375, 0.375, 0.375], ["Cl", "32e", 0.247, 0.247, 0.247]], "relaxed_in": "r²SCAN", "starting_structure": "a measured one from the Crystallography Open Database"}, "ground_state": {"method": "r²SCAN", "program": "dft", "energy_above_hull_meV_per_atom": 0, "magnetic_order": "none"}, "run_times": {"this_property": ["r²SCAN relaxation in a fixed cell for the elastic constants, 2 runs (14 atoms, 4×4×4 k-mesh): 9 s (3 steps) and 9 s (4 steps) on 16 vCPUs (AMD EPYC)."]}}